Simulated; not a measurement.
{"formula": "Sn3PS4Cl3", "space_group": "R3", "property": "Bader charges", "method": {"name": "r²SCAN+rVV10, with Bader's analysis of the density", "program": "our DFT code", "known_error": "In our tests on over 100 crystals, our DFT code's and VASP's mean charges of an element differed by 0.01 e in the median, and by about 0.3 e at most, in perchlorates, where our DFT code's match a calculation with all the electrons."}, "notes": ["A Bader charge is not an oxidation state: in a salt it's usually smaller, and in an alloy it also counts how the atoms share the space.", "Our own script averages the atoms' charges, and gives any maximum of the density on a bond between two like atoms of a non-metal or metalloid to those atoms.", "The values leave out spin–orbit coupling.", "The remaining notes are on the crystal's structure and ground state.", "The gap in r²SCAN+rVV10 is typically 20 to 30% too narrow, by our tests."], "caution": "The crystal's structure or ground state is in some doubt; see the notes after the results.", "values": {"mean_charges_e": {"Sn": 1.23, "P": 1.62, "S": -0.82, "Cl": -0.67}, "mean_basin_volumes_Å3": {"Sn": 28.4, "P": 10.0, "S": 28.9, "Cl": 33.5}}, "structure": {"cell": {"a": 14.283, "c": 5.535}, "sites": [["Sn", "9b", 0.1066, 0.8863, 0], ["P", "3a", 0, 0, 0.4646], ["S", "3a", 0, 0, 0.0801], ["S", "9b", 0.0437, 0.155, 0.5438], ["Cl", "9b", 0.1502, 0.7509, 0.65]], "relaxed_in": "r²SCAN+rVV10", "starting_structure": "a calculated one, made by putting other elements into a structure from the Materials Project or the Crystallography Open Database and relaxing it with the learned potential PET-OMat"}, "ground_state": {"method": "r²SCAN+rVV10", "program": "our DFT code", "energy_above_hull_meV_per_atom": 89, "magnetic_order": "none"}, "notes_on_the_results": {"notes": ["The basins leave out 5% of the cell, where the density is under 0.001 electrons per bohr³.", "The remaining notes are on the crystal's structure and ground state.", "The crystal's relaxation moved far from the starting structure."]}, "run_times": {"this_property": ["Our DFT code, r²SCAN+rVV10 single point with Bader charges (11 atoms, 128 k-points): 92 s on 4 vCPUs (Intel Xeon)."]}}